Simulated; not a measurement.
{"formula": "YAgZn", "space_group": "C2/m", "property": "electric field gradients and quadrupole couplings", "method": {"name": "r²SCAN", "program": "dft", "known_error": "In our tests on 74 crystals, 83 quadrupole couplings of various elements lay typically 10% from the measured ones, and within 25% four times in five, though small ones can be far off."}, "notes": ["The gradients are for atoms at rest. Vzz is the tensor's principal value of largest size. A coupling is the size of eQVzz/h, for the isotope's tabulated quadrupole moment Q (Stone, IAEA, INDC(NDS)-0833, 2021)."], "caution": "Some of these results are doubtful; see the notes after them.", "structure": {"cell": {"a": 10.13, "b": 4.597, "c": 7.087, "beta": 130.85}, "sites": [["Y", "4i", 0.0405, 0, 0.2907], ["Ag", "4i", 0.329, 0, 0.2767], ["Zn", "4i", 0.3383, 0, 0.8812]], "relaxed_in": "r²SCAN", "starting_structure": "a calculated one from the Alexandria database"}, "values": {"sites": {"Y": {"Vzz_1e21_V_per_m2": -1.59, "asymmetry": 0.84}, "Ag": {"Vzz_1e21_V_per_m2": 10.4, "asymmetry": 0.34}, "Zn": {"Vzz_1e21_V_per_m2": 4.99, "asymmetry": 0.08, "Vzz_axis": "along c", "isotope": "67Zn", "quadrupole_coupling_size_MHz": 14.7, "highest_NQR_line_MHz": 4.41}}}, "ground_state": {"method": "r²SCAN", "program": "dft", "energy_above_hull_meV_per_atom": 32, "magnetic_order": "none"}, "notes_on_the_results": {"notes": ["At Y and Ag, a coarser mesh of k-points may change the gradient by up to a quarter, or by 0.04 × 10²¹ V/m² where it is small.", "Where the asymmetry is near 1, Vzz's sign and axis say little."]}, "run_times": {"this_property": ["r²SCAN single point with electric field gradients, 2 runs (6 atoms): 9 s (1,512 k-points) and 14 s (3,240 k-points) on 16 vCPUs (AMD EPYC)."]}}